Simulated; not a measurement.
{"guest": "S", "face": "tetragonal MoSi₂(110)", "about": "S in place of Mo, from the face inwards. That bears on whether it gathers at the face of a growing film of MoSi2, or is buried in it. The face was cut from the crystal with a = 3.22, c = 7.87 Å, with Mo and Si outermost.", "method": "Plane-wave PAW DFT in VASP 6.6.1, with its usual datasets at 450 eV. rev-vdW-DF2 made the structures, from the proposals of the learned potential PET-MAD. RPBE, BEEF-vdW and r²SCAN+rVV10 are single points on those, with all lengths scaled to each one's own lattice. The face is an ideal one, in a small cell with no other defect, and energies are electronic unless they say otherwise. The slab is Mo18Si36, 11.4 Å thick with its lowest 18 atoms held, in a cell of 0.54 nm² by 24.9 Å. Its k-mesh is 3×3 for structures and 5×5 for energies, which are extrapolated from a Gaussian smearing of 0.2 eV, and have a dipole correction. The slab's runs have no spin, and each state was tested for a magnet from one start in rev-vdW-DF2. Against rev-vdW-DF2's, lengths are +0.5% in RPBE, +0.0% in BEEF-vdW, -0.5% in r²SCAN+rVV10. The guest is counted from H2S less H2, in the gas, and the atom that it replaces from solid Mo, which needn't be in equilibrium with this compound.", "search": "One Mo atom was replaced in each of 3 of its planes. At each site, PET-MAD relaxed 32 starts up to 1.5 Å off the site, and DFT the lowest one or two that stayed within 2.4 Å of it and left the other atoms on theirs. Any structure in which whole planes of the film had slid was set aside, even if lower, since these values are for the unfaulted film. The guest may be lower between the atoms, on top of the face, or where a neighbour has filled the site, none of which is sought here, and nor is any barrier.", "known_errors": ["Our check against measurements, mostly quoted ones, had only lone atoms in pure metals, with no halogen and only two on a lattice site. It added the interstitials' zero-point energies. For the deepest H's energy against the enthalpy of solution in the bulk, in 14 cases (H), rev-vdW-DF2 was off by a mean 0.11 eV (24% of their mean size), and by 21% in the changes between them, which met our mark. The first figure is 42% in RPBE, 52% in BEEF-vdW and 23% in r²SCAN+rVV10. For the face's state against the deepest, beside the enthalpy of segregation, in 15 cases (C, S, Si and H), rev-vdW-DF2 was off by a mean 0.29 eV (23% of their mean size), and by 56% in the changes between them, which missed our mark. The first figure is 25% in RPBE, 25% in BEEF-vdW and 30% in r²SCAN+rVV10. Those on a lattice site were off by 0.70 eV (50%) and 0.75 eV (79%), against measurements that we had marked beforehand as weak.", "In random samples, the differences between a case's states and tops moved by a mean 0.01 eV (1% of their mean size) and at most 0.10 eV, in 174 cases, with two more k-points each way in rev-vdW-DF2. Lone atoms' formation energies then moved by a mean 0.01 eV (1% of their mean size) and at most 0.14 eV, in 171 cases. The Bader charges' grid wasn't tested.", "Our DFT code, a second code with its own datasets, differed on the energies between states and tops by a mean 0.02 eV (1% of their mean size) and at most 0.14 eV, in 122 cases, and in r²SCAN+rVV10 by a mean 0.02 eV (1% of their mean size) and at most 0.15 eV, in 122 cases. It didn't repeat the formation energies.", "On lattice sites, a larger slab moved those differences in rev-vdW-DF2 by a mean 0.11 eV (13% of their mean size) and at most 0.53 eV, in 18 cases, and the formation energies by a mean 0.09 eV (5% of their mean size) and at most 0.59 eV, in 20 cases.", "Between the atoms, a larger slab moved those differences in rev-vdW-DF2 by a mean 0.08 eV (4% of their mean size) and at most 0.37 eV, in 9 cases, and the formation energies by a mean 0.05 eV (4% of their mean size) and at most 0.20 eV, in 9 cases.", "With three times the starts, on the same potential, 1 of 119 states and 1 of 15 tops were new or over 0.05 eV lower."], "sites": [{"site_under_the_outermost_atoms_Å": 0.1, "the_guest_lies": "beside or over the vacancy, rather than in it", "formation_energy_eV": {"rev-vdW-DF2": 0.16, "RPBE": 0.77, "BEEF-vdW": 0.48, "r²SCAN+rVV10": 0.48, "range": "0.61 eV, 129% of their mean size", "signs": "agree"}, "energy_over_that_at_4.6_Å_eV": {"rev-vdW-DF2": -4.41, "RPBE": -4.52, "BEEF-vdW": -4.64, "r²SCAN+rVV10": -4.98, "range": "0.57 eV, 12% of their mean size", "signs": "agree"}, "in_rev-vdW-DF2": {"move_off_the_site_Å": 1.8, "height_over_the_clean_face's_outermost_atoms_Å": 1.28, "nearest_neighbours_Å": {"Si": [2.19, 2.23]}, "bader_charge_e": -1.14, "largest_move_of_a_film_atom_Å": 0.37, "it_and_its_neighbours_Å": "S 0.00 0.00 1.28; Si 1.34 -1.39 0.25; Si -1.47 -1.11 0.02"}}, {"site_under_the_outermost_atoms_Å": 2.3, "the_guest_lies": "beside or over the vacancy, rather than in it", "formation_energy_eV": {"rev-vdW-DF2": 3.37, "RPBE": 4.17, "BEEF-vdW": 4.02, "r²SCAN+rVV10": 4.25, "range": "0.88 eV, 22% of their mean size", "signs": "agree"}, "energy_over_that_at_4.6_Å_eV": {"rev-vdW-DF2": -1.19, "RPBE": -1.12, "BEEF-vdW": -1.1, "r²SCAN+rVV10": -1.21, "range": "0.11 eV, 10% of their mean size", "signs": "agree"}, "in_rev-vdW-DF2": {"move_off_the_site_Å": 1.21, "height_over_the_clean_face's_outermost_atoms_Å": -1.21, "nearest_neighbours_Å": {"Si": [2.25, 2.45, 2.55], "Mo": [2.51, 2.51]}, "bader_charge_e": -1.05, "largest_move_of_a_film_atom_Å": 0.83, "it_and_its_neighbours_Å": "S 0.00 0.00 -1.21; Si 0.52 -0.91 0.78; Si 1.13 -1.96 -2.17; Mo 1.71 1.50 -0.16; Mo -2.16 -0.73 -0.16; Si -0.92 1.59 0.56"}}, {"site_under_the_outermost_atoms_Å": 4.6, "the_guest_lies": "beside or over the vacancy, rather than in it", "formation_energy_eV": {"rev-vdW-DF2": 4.57, "RPBE": 5.29, "BEEF-vdW": 5.12, "r²SCAN+rVV10": 5.45, "range": "0.88 eV, 17% of their mean size", "signs": "agree"}, "in_rev-vdW-DF2": {"move_off_the_site_Å": 0.89, "height_over_the_clean_face's_outermost_atoms_Å": -4.05, "nearest_neighbours_Å": {"Si": [2.28, 2.3, 2.3, 2.78], "Mo": [2.56]}, "bader_charge_e": -1.28, "largest_move_of_a_film_atom_Å": 0.34, "it_and_its_neighbours_Å": "S 0.00 0.00 -4.05; Si 0.87 -0.47 -1.99; Si -1.41 -1.72 -4.59; Si 1.44 -1.74 -4.48; Mo -1.84 -0.40 -2.32; Si -2.63 0.72 -4.57"}}], "doubts": ["Some of these results are doubtful; see the notes after them."], "notes_on_the_results": {"doubts": ["The state at 0.1 Å isn't the lowest that was found. A structure with the guest over 2.4 Å from the site lies 1.12 eV lower, in rev-vdW-DF2 on the structures' mesh, and such structures weren't sought for themselves."]}, "run_times": ["rev-vdW-DF2 single points on a crystal at several volumes in VASP, 2 runs (1 to 3 atoms): 353 to 444 s each on 16 vCPUs (AMD EPYC).", "RPBE single points on a crystal at several volumes in VASP, 2 runs (1 to 3 atoms): 25 to 72 s each on 16 vCPUs (AMD EPYC).", "BEEF-vdW single points on a crystal at several volumes in VASP, 2 runs (1 to 3 atoms): 420 to 454 s each on 16 vCPUs (AMD EPYC).", "r²SCAN+rVV10 single points on a crystal at several volumes in VASP, 2 runs (1 to 3 atoms): 94 to 568 s each on 16 vCPUs (AMD EPYC).", "a search with the learned potential PET-MAD, 4 runs (54 atoms): 50 to 85 s each on 16 vCPUs (AMD EPYC).", "rev-vdW-DF2 relaxation of a slab in VASP, with the learned potential PET-MAD choosing the steps, 8 runs (54 atoms): 353 to 1,017 s each on 16 vCPUs (AMD EPYC, Intel Xeon).", "rev-vdW-DF2 single point on a slab in VASP, with Bader's charges by critic2, 5 runs (54 atoms): 411 to 807 s each on 16 vCPUs (AMD EPYC, Intel Xeon).", "RPBE, BEEF-vdW and r²SCAN+rVV10 single points on a slab in VASP, 4 runs (54 atoms): 1,934 to 3,308 s each on 16 vCPUs (AMD EPYC, Intel Xeon).", "rev-vdW-DF2 test for spin in VASP, 4 runs (54 atoms): 1,177 to 5,185 s each on 16 vCPUs (AMD EPYC).", "rev-vdW-DF2 relaxation of a molecule, and its single points in four functionals, in VASP, 2 runs (2 to 3 atoms): 132 to 206 s each on 16 vCPUs (AMD EPYC)."]}